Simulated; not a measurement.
{"formula": "KVHSe2O7", "space_group": "P2_1/m", "property": "effective masses", "method": {"name": "r²SCAN+U without spin–orbit coupling or phonons, as the bare bands' conductivity masses, averaged over each edge's carriers at 300 K", "program": "The DFT code and BoltzTraP2 26.3.1"}, "notes": ["A carrier's mass is the harmonic mean over directions.", "The distance to the next band is the least at one k-point, among the states within 0.1 eV of the edge.", "The moments are held in their order, which a real crystal may have lost at 300 K. Another order, even of nearly the same energy, can halve or double a heavy mass.", "Values are capped at 50 mₑ. A heavier mass is only rough, and the interpolation's noise can make it far too light.", "These masses can depend strongly on the U, and with the same U two codes differed by a quarter in one of our tests. Real carriers in such a crystal may hop as small polarons, which are left out.", "Coordinates of k are in the reciprocal axes of the conventional cell.", "The remaining notes are on the crystal's structure and ground state.", "r²SCAN+U can choose the wrong magnetic order, or give one to a crystal that really has none.", "A U can give moments to a compound with one d electron that really has none, as it does the metal SrVO₃, and VO₂, whose ions really pair."], "caution": "Some of these results are doubtful; see the notes after them.", "values": {"electron_mass_mₑ": 6.0, "electron_masses_by_direction_mₑ": {"along a": 2.1, "along b": 43, "normal to the ab plane": "over 50"}, "electron_density_of_states_mass_mₑ": 8.0, "effective_density_of_conduction_states_at_300_K_per_cm3": 5.6e+20, "conduction_bottom_at": "zone-boundary point k = (0, 0.5, 0.5)", "distance_to_the_next_conduction_band_of_its_spin_eV": 0.02, "hole_mass_mₑ": 31, "hole_masses_by_direction_mₑ": {"along b": 22, "at 3° from a": 30, "at 3° from the normal to the ab plane": "over 50"}, "hole_density_of_states_mass_mₑ": 14, "effective_density_of_valence_states_at_300_K_per_cm3": 1.4e+21, "valence_top_at": "zone-boundary point k = (0.5, 0.5, −0.5)", "distance_to_the_next_valence_band_of_its_spin_eV": 1.02}, "structure": {"cell": {"a": 4.08, "b": 10.468, "c": 7.846, "beta": 96.7}, "sites": [["K", "2e", 0.4018, 0.25, 0.9445], ["V", "2e", 0.5538, 0.25, 0.4425], ["H", "2a", 0, 0, 0], ["Se", "4f", 0.2058, 0.5109, 0.3098], ["O", "2e", 0.9527, 0.25, 0.4527], ["O", "4f", 0.114, 0.5739, 0.1082], ["O", "4f", 0.4274, 0.1205, 0.2606], ["O", "4f", 0.4879, 0.1169, 0.6193]], "relaxed_in": "r²SCAN+U (U = 1 eV on V)", "starting_structure": "a calculated one from the Materials Project"}, "ground_state": {"method": "r²SCAN+U", "program": "dft", "energy_above_hull_meV_per_atom": 0, "magnetic_order": "antiferromagnetic"}, "notes_on_the_results": {"notes": ["Electrons, whose edge lies at the zone-boundary point k = (0, 0.5, 0.5): 2.13 mₑ along a, 43.4 along b and 180 normal to the ab plane, with a harmonic mean of 6.02. Their density-of-states mass, with all bands and valleys, is 7.97 mₑ. At the edge's own wavevector, the next band of its spin lies 0.09 eV higher. Among the states within 0.1 eV of the edge, that vertical distance falls to about 0.02 eV.", "Holes, whose edge lies at the zone-boundary point k = (0.5, 0.5, −0.5): 22.3 mₑ along b, 29.6 at 3° from a and 51 at 3° from the normal to the ab plane, with a harmonic mean of 30.6. Their density-of-states mass, with all bands and valleys, is 14.4 mₑ. At the edge's own wavevector, the next band of its spin lies 1.07 eV lower. Among the states within 0.1 eV of the edge, that vertical distance falls to about 1.02 eV.", "The gap of these bands, 2.13 eV, is well under HSE06's, 3.70, but HSE06 can overstate the gaps of such compounds, so either may be the nearer."], "on_the_method": {"known_error": "We have no test on magnets or on bands as narrow as its electrons' and holes', whose masses depend strongly on the functional and the U, and whose real carriers often hop as small polarons."}}, "run_times": {"this_property": ["r²SCAN+U single point with band energies, 4 runs (24 atoms, 120 k-points, spin-polarised): from 64 s (bands at 63 k-points) to 2.9 min (bands at 320 k-points) on 16 vCPUs (AMD EPYC), summing to 8.2 min.", "BoltzTraP2, band interpolation and Boltzmann transport (24 atoms, 6 bands, 186 irreducible k-points): 3 s on 4 vCPUs (AMD EPYC).", "Together these used 2.2 vCPU-hours."]}}